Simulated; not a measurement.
{"formula": "TiCoRhGa", "space_group": "F-43m", "property": "plasma frequency and Fermi velocity", "method": {"name": "r²SCAN", "program": "The DFT code and BoltzTraP2 26.3.1", "known_error": "In our tests on 28 metals, its plasma frequencies missed the measured ones by 13% in the median and were mostly too high, most of all in the magnets Fe and FeSn, at 1.7 and 2.6 times the measured."}, "notes": ["BoltzTraP2 interpolated the bands from 189 irreducible k-points. The sums over the Fermi surface are at 300 K, without spin–orbit coupling, averaged over magnetic domains. The plasma frequency is Drude's, unscreened. All electrons are taken to have one mean free path λ, which isn't calculated. Correlations that make electrons heavier are left out.", "These are the figures of the magnetic order that is given, and can change much with that order.", "The remaining notes are on the crystal's structure and ground state.", "r²SCAN puts the magnetic metals Cr, Fe and Co too low in energy beside many of their compounds, so one that has been made can seem unstable, most of all where that element is among its competing phases.", "r²SCAN can give a metal moments that are too large, or that the real one lacks, and can choose the wrong order."], "structure": {"cell": {"a": 5.972}, "sites": [["Ti", "4a", 0, 0, 0], ["Co", "4c", 0.25, 0.25, 0.25], ["Rh", "4d", 0.75, 0.75, 0.75], ["Ga", "4b", 0.5, 0.5, 0.5]], "relaxed_in": "r²SCAN", "starting_structure": "a calculated one from the Open Quantum Materials Database"}, "values": {"plasma_frequency_eV": 2.99, "rms_fermi_velocity_1e5_m_per_s": 3.76, "resistivity_times_mean_free_path_1e-16_ohm_m2": 21.8}, "ground_state": {"method": "r²SCAN", "program": "dft", "energy_above_hull_meV_per_atom": 10, "magnetic_order": "antiferromagnetic"}, "notes_on_the_results": {"notes": ["On their own k-mesh, these sums have 0.32 states per eV and atom at the Fermi level."]}, "run_times": {"this_property": ["r²SCAN single point with band energies, 3 runs (8 atoms, 810 k-points, spin-polarised): from 14 s (bands at 75 k-points) to 33 s (bands at 320 k-points) on 16 vCPUs (AMD EPYC), summing to 69 s.", "BoltzTraP2, band interpolation and Boltzmann transport, 2 runs (8 atoms, 6 bands): 3 s (75 irreducible k-points) and 3 s (189 irreducible k-points) on 4 vCPUs (AMD EPYC).", "Together these used 19 vCPU-minutes."]}}